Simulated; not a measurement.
{"formula": "Ti4FeZn3", "space_group": "P4/mmm", "property": "plasma frequency and Fermi velocity", "method": {"name": "r²SCAN", "program": "The DFT code and BoltzTraP2 26.3.1", "known_error": "In our tests on 28 metals, its plasma frequencies missed the measured ones by 13% in the median and were mostly too high, most of all in the magnets Fe and FeSn, at 1.7 and 2.6 times the measured."}, "notes": ["BoltzTraP2 interpolated the bands from 264 irreducible k-points. The sums over the Fermi surface are at 300 K, without spin–orbit coupling. The plasma frequency is Drude's, unscreened. All electrons are taken to have one mean free path λ, which isn't calculated. Correlations that make electrons heavier are left out.", "These are the figures of the magnetic order that is given, and can change much with that order.", "The remaining notes are on the crystal's structure and ground state.", "r²SCAN puts the magnetic metals Cr, Fe and Co too low in energy beside many of their compounds, so one that has been made can seem unstable, most of all where that element is among its competing phases.", "r²SCAN can give a metal moments that are too large, or that the real one lacks, and can choose the wrong order."], "structure": {"cell": {"a": 3.031, "c": 12.989}, "sites": [["Ti", "2g", 0, 0, 0.1099], ["Ti", "2g", 0, 0, 0.3682], ["Fe", "1c", 0.5, 0.5, 0], ["Zn", "1d", 0.5, 0.5, 0.5], ["Zn", "2h", 0.5, 0.5, 0.2383]], "relaxed_in": "r²SCAN", "starting_structure": "a calculated one from the Alexandria database"}, "values": {"plasma_frequency_eV": 2.75, "rms_fermi_velocity_1e5_m_per_s": 3.65, "resistivity_times_mean_free_path_1e-16_ohm_m2": 25.1, "lowest_plasma_frequency_eV": 0.69, "highest_plasma_frequency_eV": 3.34, "resistivity_times_mean_free_path_along_best_axis_1e-16_ohm_m2": 17.2, "resistivity_times_mean_free_path_along_worst_axis_1e-16_ohm_m2": 297}, "ground_state": {"method": "r²SCAN", "program": "dft", "energy_above_hull_meV_per_atom": 18, "magnetic_order": "antiferromagnetic"}, "notes_on_the_results": {"notes": ["The plasma frequency is 3.34 eV in the ab plane and 0.69 along c, with a root mean square of 2.75. On their own k-mesh, these sums have 0.32 states per eV and atom at the Fermi level.", "The resistivity times λ is 17.2 × 10⁻¹⁶ Ω m² in the ab plane and 297 along c, with a harmonic mean of 25.1."]}, "run_times": {"this_property": ["r²SCAN single point with band energies, 5 runs (16 atoms, 392 k-points, spin-polarised): from 26 s (bands at 55 k-points) to 82 s (bands at 320 k-points) on 16 vCPUs (AMD EPYC), summing to 4.5 min.", "BoltzTraP2, band interpolation and Boltzmann transport, 3 runs (16 atoms, 22 bands): from 6 s (55 irreducible k-points) to 9 s (264 irreducible k-points) on 4 vCPUs (AMD EPYC), summing to 21 s.", "Together these used 74 vCPU-minutes."]}}